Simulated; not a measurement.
{"formula": "Ti2FeRh", "space_group": "P4/mmm", "property": "magnetic ground state among collinear orders", "method": {"name": "r²SCAN", "program": "dft", "known_error": "On metals of V to Ni other than oxides and halides in our tests, it told rightly whether a magnet has a net moment or is an antiferromagnet in 82 of 96, made strong magnets' net moments 14% too large on average, and gave moments to 13 of 22 that have no magnetic order. Its competing phases and elements may have used any of our builds. Put on one zero, their energies agreed within 0.13 meV per atom in nine of ten, but about one magnetic run in fifty ended in another state."}, "notes": ["The moments are spins alone, and a site's is that within a sphere whose radius is about 0.4 of its atom's shortest bond.", "The polarisation is averaged over about 0.1 eV.", "Moments that are too large can reverse the polarisation's sign, as they do in iron.", "r²SCAN puts the magnetic metals Cr, Fe and Co too low in energy beside many of their compounds, so one that has been made can seem unstable, most of all where that element is among its competing phases.", "In our tests r²SCAN made most magnetic metals' net moments too large, a few by over half. A weak moment can be several times too large, and even a large one may not be real."], "caution": "Some of these results are doubtful; see the notes after them.", "structure": {"cell": {"a": 4.31, "c": 3.046}, "sites": [["Ti", "2e", 0, 0.5, 0.5], ["Fe", "1a", 0, 0, 0], ["Rh", "1c", 0.5, 0.5, 0]], "relaxed_in": "r²SCAN", "starting_structure": "a calculated one from the Alexandria database"}, "values": {"magnetic_order": "ferromagnetic", "kind_of_order_is_decided_in_this_method": true, "net_moment_μB_per_formula_unit": 0.7, "magnetisation_T": 0.14, "site_moments_μB": {"Ti": -0.47, "Fe": 1.88, "Rh": 0.24}, "spin_polarisation_at_fermi_level_percent": 28, "list_of_orders": [{"order": "parallel spins", "energy_meV_per_magnetic_atom": 0}, {"order": "spins opposed in none of the Fe–Fe pairs at 3.04 Å and all at 4.32 Å", "energy_meV_per_magnetic_atom": 42}, {"order": "spins opposed in none of the Fe–Fe pairs at 3.04 Å and 1/4 at 4.32 Å", "energy_meV_per_magnetic_atom": 55}, {"order": "spins opposed in half of the Fe–Fe pairs at 3.04 Å and none at 4.32 Å", "energy_meV_per_magnetic_atom": 56}, {"order": "spins opposed in all of the Fe–Fe pairs at 3.04 Å and none at 4.32 Å", "energy_meV_per_magnetic_atom": 80}]}, "ground_state": {"method": "r²SCAN", "program": "dft", "energy_above_hull_meV_per_atom": 37}, "notes_on_the_results": {"notes": ["By their coarse meshes of k-points, the list's energies can be several meV off.", "The crystal lies 37 meV per atom above another structure of this formula, one from Alexandria in space group P4/mmm too but with its atoms arranged differently.", "The opposed moments on Ti are too small to count in the order's name, and over 0.5 μB they would make it ferrimagnetic.", "This is the lowest state found from 16 collinear starts. The list's distances and energies, per Fe, are from rougher runs with fewer k-points, on the structure relaxed from parallel spins. With the two compared states relaxed and with the full k-points, the best other state lies 41 meV per Fe higher. The list leaves out further states, from +93 up."]}}